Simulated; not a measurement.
{"material": "amorphous Si₄₇Al₃₅Zr₁₈ oxide", "family": "silicate glasses and oxynitrides", "design": {"base": "Si", "second": "Al", "second_percent": 35, "third": "Zr", "third_percent": 18, "fourth": null, "fourth_percent": 0, "nitrogen": 0}, "nominal_atomic_percent": {"Al": 12.39, "O": 64.6, "Si": 16.64, "Zr": 6.37}, "method": "One cell of this glass, which learned potentials quenched from the melt and DFT then relaxed. One cell's values scatter about the glass's. Springs kept the hot anions from pairing. So fast a quench leaves more disorder than a real glass has, and the composition may really crystallise or unmix. VASP then calculated the cells in r²SCAN+rVV10 at one k-point, without spin. A cell counts as relaxed if no force is over 0.15 eV/Å. A learned potential proposes how the ions follow a strain or a field, and directions in which it slides are pinned. That can leave one cell's modulus a fifth too high. The moduli are Voigt's averages, an upper bound. Neighbours are counted within 1.32 times the cation's usual distance to its three nearest anions, and their means are over the cations. The mean bond length averages each kind of bond's median. The formation energy is from the elements' crystals and molecules, whose runs had their own cutoff and k-meshes, with no correction. The electrons' responses are plain r²SCAN's. The spectrum is of independent electrons on a finer mesh, with the empty bands raised by HSE06's shift. Tauc's line is fitted where α is 30,000 to 200,000 per cm, and no gap is given where it ends well below the cells' lowest transitions. The index is at 633 nm, from ε∞ in a finite field, with that spectrum's dispersion.", "check_against_measurements": {"summary": "Against measurements on dense films and bulk glasses of oxides and oxynitrides, this method's mean error, and its root-mean-square error in a change, were: density 1% low and 5% (45 cases); Young's modulus 18% low and 21% (29 cases); index 1% high and 3% (34 cases); dielectric constant κ 3% low and 37% (76 cases); Tauc gap 13% low and 23% (31 cases, and 1 with no value). Over amorphous materials of all sorts, they were 1% high and 2% for 50 bond lengths, and 1% high and 13% for 53 coordination numbers. No formation energy or thermal conductivity was compared.", "properties": {"density": {"bar": "met", "least_change_taken_as_resolved": "12%"}, "Young's modulus": {"bar": "missed, with an error in a change of 21% (23% among films), against a bar of 11% and 64% for predicting no change", "least_change_taken_as_resolved": "26%"}, "refractive index": {"bar": "missed, with an error in a change of 4.1% among films, against a bar of 3.5% and 19% for predicting no change", "least_change_taken_as_resolved": "7%"}, "dielectric constant κ": {"bar": "missed, with an error in a change of 37% (45% among films), against a bar of 15% and 90% for predicting no change", "least_change_taken_as_resolved": "45%"}, "Tauc gap": {"bar": "missed, with an error in a change of 23%, against a bar of 9% and 39% for predicting no change", "least_change_taken_as_resolved": "26%"}, "mean bond length": {"bar": "missed, with an error in a change of 2.7% among films, against a bar of 2% and 22% for predicting no change", "least_change_taken_as_resolved": "4%"}, "mean coordination number": {"bar": "missed, with an error in a change of 13% (15% among films), against a bar of 10% and 69% for predicting no change", "least_change_taken_as_resolved": "17%"}}}, "atoms_in_the_cell": {"Al": 12, "O": 62, "Si": 16, "Zr": 6}, "density_g_per_cm3": 3.239, "youngs_modulus_gpa": 102.515, "mean_coordination": 4.441, "mean_bond_length_angstrom": 1.799, "formation_energy_ev_per_atom": -3.128, "bulk_modulus_gpa": 73.059, "shear_modulus_gpa": 40.483, "failures": [], "structure_from_the_learned_potential": {"cubic_cell_side_angstrom": 10.611, "positions_angstrom": {"Al": [[9.82, 2.284, 6.975], [6.778, 8.832, 4.946], [6.131, 8.717, 7.851], [5.805, 5.659, 6.37], [1.52, 8.674, 8.912], [8.714, 1.381, 0.387], [5.45, 1.167, 4.779], [1.045, 5.895, 0.071], [9.381, 8.514, 3.819], [1.672, 9.531, 4.137], [2.461, 6.275, 7.813], [9.765, 6.708, 8.803]], "O": [[1.018, 4.874, 1.708], [6.478, 9.316, 9.436], [1.56, 0.784, 4.545], [7.621, 5.497, 6.419], [0.085, 9.13, 4.796], [10.048, 6.732, 0.086], [1.45, 4.188, 9.911], [9.954, 5.476, 4.912], [4.474, 0.756, 8.923], [9.723, 1.114, 3.503], [5.786, 6.968, 8.048], [4.762, 6.312, 2.86], [7.094, 1.636, 4.289], [6.443, 3.79, 1.84], [3.596, 5.858, 6.485], [8.784, 10.587, 9.972], [9.905, 0.628, 6.192], [1.687, 2.764, 3.022], [4.05, 1.521, 3.721], [4.133, 8.718, 1.582], [2.637, 8.147, 7.62], [0.37, 2.527, 8.186], [8.188, 9.828, 4.022], [5.177, 0.488, 0.901], [4.889, 9.257, 6.804], [5.025, 4.595, 5.056], [2.964, 2.675, 8.072], [3.561, 5.947, 9.17], [2.148, 9.283, 10.382], [2.864, 1.598, 0.295], [5.791, 5.293, 10.364], [5.638, 10.066, 4.107], [3.829, 4.189, 1.334], [7.199, 5.462, 3.688], [9.07, 3.865, 2.771], [8.22, 2.682, 7.269], [7.999, 8.385, 0.698], [2.773, 0.136, 7.07], [1.492, 4.838, 7.398], [7.774, 0.64, 1.847], [7.953, 2.73, 10.227], [2.195, 7.023, 1.037], [7.394, 9.224, 6.655], [8.019, 5.791, 1.296], [2.776, 3.166, 5.371], [6.689, 8.002, 3.071], [5.663, 4.567, 7.908], [10.565, 2.798, 5.285], [4.888, 1.548, 6.39], [1.063, 6.87, 9.038], [2.349, 5.284, 4.181], [9.725, 7.527, 2.496], [9.871, 6.996, 6.988], [5.87, 7.171, 5.227], [5.172, 2.792, 10.289], [8.757, 8.216, 8.794], [1.74, 9.261, 2.448], [2.919, 8.925, 5.099], [8.992, 5.173, 8.851], [0.285, 9.481, 8.043], [10.382, 1.875, 0.783], [8.5, 7.637, 5.061]], "Si": [[8.915, 7.115, 1.184], [7.705, 4.643, 2.388], [8.118, 0.769, 3.42], [2.656, 2.093, 4.159], [5.119, 5.743, 8.927], [4.395, 1.359, 10.414], [3.323, 9.265, 6.604], [5.331, 4.017, 0.691], [6.083, 6.624, 3.695], [1.592, 3.547, 8.326], [3.439, 4.699, 5.352], [10.582, 1.222, 4.84], [3.797, 1.344, 7.558], [2.551, 8.682, 1.187], [8.019, 9.205, 9.871], [8.907, 6.247, 5.872]], "Zr": [[9.512, 9.119, 6.799], [0.17, 4.275, 3.679], [1.417, 2.769, 0.885], [3.034, 5.67, 2.335], [5.774, 9.66, 2.064], [7.607, 3.845, 8.671]]}}, "structure_relaxed_by_dft": {"cubic_cell_side_angstrom": 10.584, "positions_angstrom": {"Al": [[9.788, 2.284, 6.948], [6.757, 8.809, 4.93], [6.11, 8.703, 7.845], [5.768, 5.643, 6.37], [1.515, 8.658, 8.881], [8.696, 1.392, 0.387], [5.447, 1.175, 4.741], [1.036, 5.88, 0.068], [9.359, 8.49, 3.815], [1.672, 9.516, 4.109], [2.451, 6.271, 7.788], [9.743, 6.694, 8.781]], "O": [[1.003, 4.868, 1.702], [6.446, 9.288, 9.442], [1.57, 0.78, 4.533], [7.59, 5.489, 6.431], [0.096, 9.109, 4.785], [10.014, 6.723, 0.085], [1.45, 4.187, 9.878], [9.915, 5.466, 4.895], [4.468, 0.742, 8.883], [9.717, 1.103, 3.485], [5.774, 6.958, 8.052], [4.766, 6.258, 2.842], [7.093, 1.65, 4.273], [6.407, 3.765, 1.853], [3.613, 5.843, 6.482], [8.752, 10.574, 9.937], [9.869, 0.625, 6.177], [1.683, 2.763, 3.012], [4.05, 1.536, 3.688], [4.149, 8.656, 1.573], [2.605, 8.123, 7.572], [0.368, 2.52, 8.157], [8.171, 9.803, 4.004], [5.165, 0.472, 0.897], [4.869, 9.234, 6.798], [5.019, 4.568, 5.045], [2.964, 2.676, 8.045], [3.537, 5.952, 9.158], [2.189, 9.263, 10.328], [2.853, 1.572, 0.284], [5.756, 5.291, 10.372], [5.636, 10.046, 4.082], [3.786, 4.159, 1.334], [7.196, 5.432, 3.699], [9.04, 3.823, 2.754], [8.18, 2.671, 7.237], [7.98, 8.381, 0.726], [2.746, 0.138, 7.039], [1.489, 4.836, 7.36], [7.764, 0.645, 1.828], [7.926, 2.744, 10.215], [2.176, 7.016, 1.027], [7.367, 9.214, 6.646], [7.984, 5.776, 1.301], [2.761, 3.155, 5.367], [6.684, 7.963, 3.077], [5.634, 4.557, 7.911], [10.538, 2.79, 5.275], [4.871, 1.538, 6.351], [1.057, 6.859, 9.013], [2.344, 5.278, 4.18], [9.714, 7.481, 2.51], [9.849, 6.983, 6.973], [5.846, 7.147, 5.226], [5.154, 2.78, 10.257], [8.718, 8.188, 8.78], [1.749, 9.264, 2.419], [2.925, 8.901, 5.059], [9.01, 5.14, 8.826], [0.269, 9.463, 8.038], [10.354, 1.875, 0.799], [8.468, 7.629, 5.059]], "Si": [[8.89, 7.094, 1.196], [7.677, 4.614, 2.387], [8.108, 0.773, 3.404], [2.653, 2.09, 4.146], [5.098, 5.741, 8.931], [4.386, 1.342, 10.377], [3.309, 9.241, 6.572], [5.297, 3.996, 0.703], [6.07, 6.586, 3.698], [1.589, 3.543, 8.295], [3.431, 4.684, 5.344], [10.562, 1.209, 4.828], [3.785, 1.34, 7.525], [2.57, 8.662, 1.169], [7.994, 9.188, 9.858], [8.875, 6.232, 5.864]], "Zr": [[9.478, 9.106, 6.785], [0.158, 4.256, 3.662], [1.426, 2.763, 0.878], [3.019, 5.669, 2.329], [5.808, 9.613, 2.03], [7.592, 3.841, 8.645]]}}, "run_times": ["melt and quench on the learned potential PET-MAD-S 1.6 (with VASP's single points, to correct its pressure), 6 runs (96 to 99 atoms): 3,388 to 10,844 s each on 4 vCPUs (AMD EPYC, Intel Xeon).", "r²SCAN+rVV10 relaxation in VASP, 6 runs (96 to 99 atoms): 220 to 508 s each on 16 vCPUs (AMD EPYC).", "r²SCAN response to a field in VASP, 4 runs (96 to 99 atoms): 1,284 to 1,546 s each on 16 vCPUs (AMD EPYC).", "r²SCAN response to a field in VASP (again, by damped steps, as the Born charges had missed their sum rule) (99 atoms): 1,383 s on 16 vCPUs (Intel Xeon).", "r²SCAN+rVV10 force constants in VASP, 4 runs (96 to 99 atoms): 355 to 694 s each on 16 vCPUs (Intel Xeon).", "r²SCAN+rVV10 elastic constants in VASP, 6 runs (96 to 99 atoms): 525 to 1,029 s each on 16 vCPUs (AMD EPYC, Intel Xeon).", "HSE06 levels in VASP, 4 runs (96 to 99 atoms): 134 to 406 s each on 16 vCPUs (AMD EPYC).", "r²SCAN optical spectrum in VASP, 4 runs (96 to 99 atoms): 478 to 665 s each on 16 vCPUs (AMD EPYC, Intel Xeon)."]}